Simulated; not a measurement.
{"formula": "YMg3Pd2", "space_group": "P6/mmm", "property": "orbital make-up of the electronic states", "method": {"name": "r²SCAN, with Löwdin's projections of the states", "program": "our DFT code", "known_error": "In our tests on 61 crystals, our DFT code and VASP agreed within 0.05 eV on a centre and 1 point on a share nine times in ten, but another choice of orbitals often changes a share by 10 to 60% of itself, and typically moves a centre by 0.1 eV, or by 0.3 for an early metal's d and 0.7 for a metal's p."}, "notes": ["Our DFT code projects the states on free atoms' orbitals, made orthogonal by Löwdin's method, and our own script averages over energy, so counts and shares are approximate.", "A shell's centre is the mean energy of the middle 80% of its filled states, over all its element's atoms, and its marks are the means around their 10% and 90% points. Its count includes its share of the bonds, so a formally empty shell has one too.", "Energies are from the Fermi level, and states are counted down to −12 eV, or −17 for Y 4d. A shell may have gaps between its marks, so its centre is a mean and needn't be a level. Weight in a distant band can pull a mark far out, and the centre too.", "Densities of states are of both spins, and are converged to about 5%, except beside narrow peaks and in dips. Those at the Fermi level are averaged over about 0.1 eV, so beside a steep edge they take in its tail.", "The d shell of Y is wide enough to take in part of the neighbours' states, so its weight in the filled states and at the Fermi level can be too high."], "caution": "Some of these results are doubtful; see the notes after them.", "values": {"filled_shells": {"Y 4d": {"electrons_per_atom": 2.1, "centre_eV": -1.72, "lower_mark_eV": -4.3, "upper_mark_eV": -0.2}, "Pd 4d": {"electrons_per_atom": 9.6, "centre_eV": -3.24, "lower_mark_eV": -4.1, "upper_mark_eV": -2.2}}, "states_at_the_fermi_level_per_eV_per_atom": 0.51, "mean_states_per_eV_per_atom_in_ranges_from_the_fermi_level": {"−1.5 to 0 eV": 0.41, "−0.3 to 0 eV": 0.45, "0 to 0.3 eV": 0.62, "0 to 1.5 eV": 0.49}, "shares_at_the_fermi_level_percent": {"Y 4d": 41, "Pd 4d": 7, "the rest": 52}, "states_at_the_fermi_level_per_eV_per_atom_of_its_element": {"Y 4d": 1.26, "Pd 4d": 0.11}}, "structure": {"cell": {"a": 5.666, "c": 4.309}, "sites": [["Y", "1a", 0, 0, 0], ["Mg", "3g", 0.5, 0, 0.5], ["Pd", "2c", "1/3", "2/3", 0]], "relaxed_in": "r²SCAN", "starting_structure": "a calculated one from the Alexandria database"}, "ground_state": {"method": "r²SCAN", "program": "our DFT code", "energy_above_hull_meV_per_atom": 71, "magnetic_order": "none"}, "notes_on_the_results": {"notes": ["Within 1.5 eV of the Fermi level the density of states, per eV and atom and averaged over about 0.1 eV, is highest (0.66) at +0.20 eV. Within 1.5 eV of the Fermi level it is lowest (0.33) at the upper end of that range.", "The rest of the states lies in shells that aren't named, such as most elements' outer s, or in no orbital, as between the atoms. At the Fermi level it is so large that the named shells are a poor description. Most metals' empty p shells aren't projected on, so their neighbours' counts and shares take in part of that weight."]}, "run_times": {"this_property": ["Our DFT code, r²SCAN single point with density of states (6 atoms, 392 k-points, 2,940-point k-mesh for the density of states): 34 s on 4 vCPUs (Intel Xeon)."]}}